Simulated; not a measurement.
{"formula": "ZrTa2Mn9", "space_group": "R-3m", "property": "magnetic ground state among collinear orders", "method": {"name": "r²SCAN", "program": "dft", "known_error": "On metals of V to Ni other than oxides and halides in our tests, it told rightly whether a magnet has a net moment or is an antiferromagnet in 82 of 96, made strong magnets' net moments 14% too large on average, and gave moments to 13 of 22 that have no magnetic order. Its competing phases and elements may have used any of our builds. Put on one zero, their energies agreed within 0.13 meV per atom in nine of ten, but about one magnetic run in fifty ended in another state."}, "notes": ["The moments are spins alone, and a site's is that within a sphere whose radius is about 0.4 of its atom's shortest bond.", "A label such as Mn1 counts that element's sites, in the structure's order.", "The values with spin–orbit coupling rest on a further run, with no atom moved and the spins started along c. All the others leave it out.", "Plain r²SCAN's moments in the antiferromagnetic metals that we tested were about right where the measured ones are large, but 1 to 2 μB too high where those are about 2 μB or less. Plain r²SCAN also gives moments, small or large, to many metals that have no magnetic order.", "r²SCAN's large moments on Mn made several metals' volumes over 5% too large in our tests."], "caution": "Some of these results are doubtful; see the notes after them.", "values": {"magnetic_order": "antiferromagnetic", "kind_of_order_is_decided_in_this_method": true, "net_moment_μB_per_formula_unit": 0.0, "site_moments_μB": {"Ta": [0.19, -0.19], "Mn1": [2.55, -2.55], "Mn2": [3.24, -3.24], "Mn3": [2.96, -2.96, 2.82, -2.82]}, "with_spin_orbit": {"sizes_of_spin_moments_μB": {"Ta": 0.19, "Mn": {"from": 2.55, "to": 3.23}}}, "without_it_on_the_same_k_points": {"sizes_of_spin_moments_μB": {"Ta": 0.19, "Mn": {"from": 2.55, "to": 3.23}}}, "list_of_orders": [{"order": "the ground state's order (spins opposed in 2/3 of the Mn3–Mn3 pairs at 2.43 Å, all of the Mn1–Mn3 pairs at 2.45 Å, all of the Mn2–Mn3 pairs at 2.50 Å and 2/3 at 2.59 Å)", "energy_meV_per_magnetic_atom": -199}, {"order": "spins opposed in 2/3 of the Mn3–Mn3 pairs at 2.43 Å, all of the Mn1–Mn3 pairs at 2.45 Å, all of the Mn2–Mn3 pairs at 2.50 Å and 1/3 at 2.59 Å", "energy_meV_per_magnetic_atom": -167}, {"order": "spins opposed in none of the Mn3–Mn3 pairs at 2.43 Å, all of the Mn1–Mn3 pairs at 2.45 Å, all of the Mn2–Mn3 pairs at 2.50 Å and all at 2.59 Å", "energy_meV_per_magnetic_atom": -151}, {"order": "spins opposed in none of the Mn3–Mn3 pairs at 2.43 Å, all of the Mn1–Mn3 pairs at 2.45 Å, none of the Mn2–Mn3 pairs at 2.50 Å and none at 2.59 Å", "energy_meV_per_magnetic_atom": 0}]}, "structure": {"cell": {"a": 5.018, "c": 24.196}, "sites": [["Zr", "3a", 0, 0, 0], ["Ta", "6c", 0, 0, 0.1421], ["Mn", "3b", 0, 0, 0.5], ["Mn", "6c", 0, 0, 0.3369], ["Mn", "18h", 0.1617, 0.8383, 0.2469]], "relaxed_in": "r²SCAN", "starting_structure": "a calculated one from the Alexandria database"}, "ground_state": {"method": "r²SCAN", "program": "dft", "energy_above_hull_meV_per_atom": 66}, "notes_on_the_results": {"notes": ["By their coarse meshes of k-points, the list's energies can be several meV off.", "Spins are opposed in 2/3 of the Mn3–Mn3 pairs at 2.43 Å and in all of the Mn1–Mn3 pairs at 2.45 Å.", "This is the lowest state found from 72 collinear starts. The list's distances and energies, per Mn, are from rougher runs with fewer k-points, on one structure close to the final one. With the two compared states relaxed and with the full k-points, this state lies 175 meV per Mn below parallel spins. The list leaves out further states, from −137 up.", "In its magnetic order, a distortion strains the crystal by up to 1.2% and shifts atoms by up to 0.08 Å, which is averaged out in the structure that is given.", "In the relaxed state with parallel spins, an ion's moment is under half of its size here, so that difference isn't a coupling of the spins."]}}